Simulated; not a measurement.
{"film": "amorphous In–Ga–Zn oxide (In:Ga:Zn = 4:1:1)", "defect": "one added H", "series": "Added H atoms in amorphous In–Ga–Zn oxide (In:Ga:Zn = 4:1:1), from site to site", "method": "Plane-wave PAW DFT in our DFT code, at the one k-point (¼, ¼, ¼) and at the film's own fixed lattice. r²SCAN found the structures, with the middle of a smooth cutoff at 330 eV in the searches and then at 540 eV. HSE06, DD-PBE0 and HISS are single points at those structures, at 510 eV. DD-PBE0 has 1/ε∞ = 0.257 of exact exchange, by the film's calculated ε∞, and HISS is a double range-separated hybrid. An even number of electrons was relaxed without spin, and then tested for a lower magnetic state in r²SCAN, but in the hybrids only at saddles with a narrow gap. \"HSE06, relaxed\" is no single point, but has each structure converged again in HSE06. At each charge DFT relaxed starting structures about the site, and for a full shell that stayed there a learned potential proposed more. The lowest form at the site was taken, which needn't be the lowest in the cell. Where hops were searched, it then settled, step by step, into any lower minimum that it reaches with its electrons kept, either over less than 0.2 eV or, if that minimum is no hop away, by a way no higher than its lowest hop. Values are for the settled form unless they say otherwise. H was searched throughout one sphere, of radius 3.5 Å about an O, so its forms lie at different places. At +1 it's a hydroxyl. At −1 it was searched as H⁻ on metal, and separately as a hydroxyl beside two electrons that metals trap within 4.2 Å of the H, and a level takes the lower of those in each method unless it says otherwise. That second search mostly began by drawing two metals together as the O between them made way. It had no learned potential, hops or settling, so how fast its form arises is unknown, and charge 0 wasn't started from it. A formation energy has the Fermi level at the conduction edge, counts O from ½O₂ and H from ½H₂ at rest, and has Kumagai and Oba's correction for a charge's images. A level (q/q′) is the Fermi level at which those charges tie. Levels are counted from the same method's conduction edge in the perfect cell, with its atoms at rest, so a negative one is in the gap and a positive one in the band. That edge is at Γ, from a 2×2×2 mesh. Electrons that spread over more than a quarter of the atoms are the band's, and give no value. Atoms' shares and charges, lengths and harmonic wavenumbers are r²SCAN's. A free energy adds the ideal gas and three modes for each atom that comes or goes, and no other change in the film's vibrations or edges. To see whether the glass itself had relaxed, each full shell's form was undone, with any missing O put back in the best of up to 25 holes. A form one hop away wasn't, and may include such a gain. It's the end of one of the lowest few hops, and others may end lower. In, Ga and Zn count as bonded to O within 2.65, 2.35 and 2.5 Å, and to H within 2.45, 2.2 and 2.25. A bond to O is broken or made if it passes that by 0.15 Å on both sides. Coordinates are in Å from the O, the vacant site, the H or the middle of two H.", "film's_making": "The film is modelled by 7 cubic, periodic and stoichiometric cells of 174 atoms, with no surface and no hydrogen of their own. A learned potential cooled each from a melt, at 10 K/ps from 1,900 to 700 K, at no pressure. 1 more of this film's cells was dropped for beginning to crystallise. r²SCAN relaxed the cells to zero pressure, though a cube keeps a shear stress of about 1 GPa, and aged them: it put a vacancy (neutral, and +2) or a proton at each O, or a hydride beside each metal atom, relaxed, undid that and relaxed again, and kept any form that was over 0.04 eV lower with no O–O or metal–metal bond. A wider search can still find lower ones. A sputtered or ALD film isn't made so, and its structure may differ.", "known_errors": "At 34 sites r²SCAN's search was repeated with twice the effort and another seed. Of their 60 forms, 49 kept their energy within 0.05 eV. Seven came out lower, by up to 0.4 eV (about 30% of r²SCAN's gap), and four higher, by up to 0.75. Forms in five compositions were relaxed again in cells eight times as large, in r²SCAN at the lower cutoff and with no new search. Some bare vacancies then gave their electrons to the band, and fell by 0.4 to 1.5 eV (30% of r²SCAN's gap or more), so the small cell can hold forms that a film wouldn't. They were all three neutral ones whose filled level lay within 0.3 eV of the conduction edge, three of 13 from there to 0.7, and seven of nine at +1 within 0.6, but none of 13 deeper forms. With electrons kept at the defect, 39 levels moved by 0.05 eV (root mean square; 4% of that gap), and 81 formation energies by 0.06, but 20 others, in which more than five atoms move over 0.5 Å, by 0.18 (15%). At the same structures, 16 r²SCAN levels differed in VASP by 0.04 eV, and 40 formation energies by 0.07 (root mean squares; 3 and 5% of the gap). From each method's conduction edge, 29 levels lay on average 0.57 eV higher in r²SCAN than in the RPA with G₀W₀'s edge, and 0.40 higher in HSE06 (19 and 14% of G₀W₀'s gap). DD-PBE0's and HISS's differed from the RPA's by 2 and 5% of it (root mean squares), though their gaps are 17% wider. Those tests were made before the hydroxyl was searched at −1. With about twice the starts its energy stayed within 0.05 eV at 17 of 24 sites, fell at six, by up to 0.3 eV (about 25% of r²SCAN's gap), and rose at one, by 0.4. A site then also starts from the whole cell's other minima, which lowered about one in eight, by a median of 0.3 eV and up to 1.2. Others may be missed by as much. In cells eight times as large, 20 forms with two electrons trapped beside one H were relaxed again too. Five of the nine whose filled level lay over r²SCAN's conduction edge or within 0.3 eV of it gave them to the band, but none of 11 deeper ones. With their electrons kept, their levels moved by 0.05 eV (root mean square; 3% of r²SCAN's gap). With the hydroxyl, 13 r²SCAN levels differed in VASP by 0.02 eV (2% of the gap), and 11 lay on average 0.57 eV over the RPA's, HSE06's 0.36 over, DD-PBE0's 0.04 under and HISS's 0.06 over (19, 12, 1 and 2% of G₀W₀'s gap). The correction for images puts its whole charge at the H, which by a model of two point charges lowers its level by about 0.02 eV.", "lab_check": "We found no measured thermodynamic level or formation energy of this defect in an amorphous film, so those and their trends with composition are unchecked. r²SCAN and HSE06 make H a shallow donor in crystalline ZnO, In₂O₃ and β-Ga₂O₃, as H or muonium is observed to be, while DD-PBE0 and HISS put its (+1/−1) level 0.3 eV under β-Ga₂O₃'s conduction edge. In dense amorphous InGaZnO₄ each method makes the lowest H⁺ stabler than the lowest H⁻ up to the conduction edge, in all eight cells, and in HSE06 no neutral atom was stable at any of 58 sites, as measured carriers and muons imply. A hydroxyl beside two trapped electrons, which was searched after that check, is stabler than the cell's lowest H⁺ at the edge in one of them in DD-PBE0 and HISS, and in none in r²SCAN or HSE06. With no bar set, H⁻'s filled level there (at the 50 or so sites where it stood out from the valence band) was on average 27% shallower in HSE06 than a measured state that grows with H but may be OH's, and 3 to 6% deeper in HISS and DD-PBE0. Five of hydrogen's harmonic wavenumbers in crystalline ZnO and In₂O₃ were 5.3% from measured ones in r²SCAN (root mean square, with the stretches' anharmonicity taken out), which just misses our bar of 5%. HSE06's gap of amorphous InGaZnO₄ is 21% under measured ones, and DD-PBE0's and HISS's are 8 to 9% over.", "cell": {"atoms": "In48 Ga12 Zn12 O102", "side_Å": 13.24, "film's_density_g/cm³": 6.37}, "site": "cell 7, site 164, an O that was chosen at random, apart from its cell's others", "cell's_gap_eV": {"r²SCAN": 1.05, "HSE06": 2.12, "DD-PBE0": 2.87, "HISS": 3.0, "HSE06, relaxed": 2.22}, "calculated_static_permittivity_in_the_correction": 14.0, "charges": [{"charge": "+1", "starting_structures": "57, of which 1 went to another place or bonding", "hydrogen_is": "a hydroxyl", "hydrogen": [{"nearest_O_Å": 0.975, "next_O_Å": 1.99, "between_those_O_Å": 2.93, "nearest_O's_metals": "In at 2.23 Å (6 O), In at 2.36 Å (6 O)", "Bader_charge_e": 0.58}], "from_the_chosen_site_Å": 3.16, "film's_change": {"furthest_move": "Zn by 1.44 Å", "move_over_0.5_Å": "1 Zn, 1 In, 5 O and 1 Ga", "bonds_broken": "5 In–O, 1 Ga–O and 1 Zn–O", "bonds_made": "3 In–O, 1 Ga–O and 3 Zn–O"}, "atoms_within_3.5_Å_xyz": "H 0.00 0.00 0.00; O -0.51 0.42 0.72; O 0.62 -0.56 -1.80; In -0.25 2.51 0.01; In 1.59 -2.04 -0.62; Zn -0.76 -1.84 2.12; O 2.27 -0.02 1.87; O 1.81 2.29 -0.43; In 0.51 0.71 2.83; O 0.56 -2.78 1.06; Zn -2.51 1.17 -1.57; Ga -0.71 -0.70 -3.06; O -2.32 -0.69 -2.19; O 3.09 -0.66 -0.96; O 0.22 2.70 2.06; O -1.31 2.53 -1.91; O -3.43 0.45 0.04; O -2.57 -1.10 2.06", "H's_wavenumbers_cm⁻¹": [3542, 959, 623], "of_which_the_images'_correction_in_r²SCAN_eV": 0.12}, {"charge": "0", "searched_without": "any start from the hydroxyl beside trapped electrons, which with one electron may be a form too, and the lowest", "starting_structures": "2, of which 1 trapped their charge elsewhere in the film and 1 gave electrons to the conduction band", "no_form": "r²SCAN found none here, and the hybrids weren't tried."}, {"charge": "−1", "searched_as": "H⁻ on metal", "starting_structures": "45, of which 11 gave electrons to the conduction band and 3 went to another place or bonding", "hydrogen_is": "H on metal", "hydrogen": [{"nearest_O_Å": 2.615, "its_metals": "Zn at 1.69 Å (4 O), In at 1.80 Å (5 O)", "Bader_charge_e": -0.4}], "from_the_chosen_site_Å": 2.84, "film's_change": {"furthest_move": "O by 1.65 Å", "move_over_0.5_Å": "2 O and 1 Ga", "bonds_broken": "1 In–O and 1 Ga–O", "bonds_made": "2 Ga–O and 1 Zn–O"}, "atoms_within_3.5_Å_xyz": "H 0.00 0.00 0.00; Zn -1.65 -0.34 -0.15; In 0.72 0.67 1.50; O -1.93 1.17 -1.32; Ga 0.09 -2.28 -1.59; O 0.56 -1.47 2.33; O 0.34 2.68 0.81; O -1.56 -2.23 -0.78; O 0.34 -0.81 -2.70; O 1.56 -2.33 -0.51; O -2.60 -1.06 1.43; O 2.80 1.07 1.08; In -0.87 3.08 -0.82; O -1.55 1.22 2.69; In -0.78 0.87 -3.24", "H's_wavenumbers_cm⁻¹": [1675, 969, 634], "highest_filled_Kohn–Sham_level_with_over_8%_on_H,_where_near_or_over_the_valence_edge_eV": {"HSE06": -1.93, "DD-PBE0": -2.68, "HISS": -2.76, "HSE06, relaxed": -2.01}, "formation_energy_eV": {"r²SCAN": 1.11, "HSE06": 0.97, "DD-PBE0": 0.63, "HISS": 0.6, "HSE06, relaxed": 0.94}, "of_which_the_images'_correction_in_r²SCAN_eV": 0.07, "a_lower_form_one_hop_away": {"hop": "from H on metal to a hydroxyl", "barrier_in_r²SCAN_eV": 0.64, "formation_energy_eV": {"r²SCAN": 0.62, "HSE06": 0.36, "DD-PBE0": 0.03, "HISS": 0.06, "HSE06, relaxed": 0.33}}, "to_add_for_a_free_energy_eV": {"for its H, against 0.05 bar of H₂": {"100 °C": 0.32}}}, {"charge": "−1", "searched_as": "a hydroxyl beside two trapped electrons", "starting_structures": "98, of which 49 gave electrons to the conduction band, 7 went to another place or bonding and 3 trapped their charge elsewhere in the film", "hydrogen_is": "a hydroxyl", "hydrogen": [{"nearest_O_Å": 0.969, "next_O_Å": 2.51, "between_those_O_Å": 3.31, "nearest_O's_metals": "Zn at 2.07 Å (5 O), In at 2.25 Å (6 O), In at 2.31 Å (6 O)", "Bader_charge_e": 0.54}], "trapped_electrons": {"of_the_highest_filled_level": "In with 3 O has 22% (and gains 0.75 e), Zn with 3 O has 16% (and gains 0.33 e)", "closest_of_those_metals": "In–Zn at 2.63 Å, against 3.18 in the perfect film"}, "from_the_chosen_site_Å": 2.96, "film's_change": {"furthest_move": "O by 1.58 Å", "move_over_0.5_Å": "3 O, 1 Zn and 1 Ga", "bonds_broken": "2 In–O, 1 Ga–O and 1 Zn–O", "bonds_made": "2 Ga–O and 1 Zn–O"}, "atoms_within_3.5_Å_xyz": "H 0.00 0.00 0.00; O 0.63 -0.43 0.60; Zn -1.25 1.19 -1.72; In 0.82 2.27 -0.50; O -2.46 0.38 -0.26; Zn 0.04 -1.98 1.83; O -1.77 -1.16 1.84; In 2.42 -1.43 -0.31; O -1.40 -0.69 -2.47; O 1.69 -0.95 -2.24; In -2.33 -1.74 -0.60; In 1.40 0.52 2.57; In -2.32 0.85 1.90; O 1.11 2.42 1.62; O -1.57 2.69 1.04; O 1.38 -3.04 0.76; Ga 0.21 -0.83 -3.32; O 3.12 -0.21 1.48", "H's_wavenumbers_cm⁻¹": [3586, 695, 592], "trapped_electrons'_Kohn–Sham_level_eV": {"r²SCAN": -0.21, "HSE06": -0.76, "DD-PBE0": -1.46, "HISS": -1.24, "HSE06, relaxed": -0.87}, "formation_energy_eV": {"r²SCAN": 0.62, "HSE06": 0.36, "DD-PBE0": 0.03, "HISS": 0.05, "HSE06, relaxed": 0.33}, "of_which_the_images'_correction_in_r²SCAN_eV": 0.06, "to_add_for_a_free_energy_eV": {"for its H, against 0.05 bar of H₂": {"100 °C": 0.42}}, "relaxed_at_+1,_in_r²SCAN_at_the_lower_cutoff": {"over_the_form_given_at_+1_eV": 0.19, "film's_furthest_atom_from_its_first_place_Å": 0.23}}], "level_(+1/−1)_from_the_conduction_edge_eV": {"r²SCAN": 0.98, "HSE06": 0.69, "DD-PBE0": 0.35, "HISS": 0.24, "HSE06, relaxed": 0.64}, "that_level_with_each_form_at_−1_eV": {"searched as H⁻ on metal": {"r²SCAN": 1.22, "HSE06": 1.0, "DD-PBE0": 0.66, "HISS": 0.52, "HSE06, relaxed": 0.95}, "searched as a hydroxyl beside two trapped electrons": {"r²SCAN": 0.98, "HSE06": 0.69, "DD-PBE0": 0.35, "HISS": 0.24, "HSE06, relaxed": 0.64}}, "that_level_with_the_lower_forms_one_hop_away_eV": {"r²SCAN": 0.98, "HSE06": 0.69, "DD-PBE0": 0.35, "HISS": 0.24, "HSE06, relaxed": 0.64}, "stable_charge_at_the_conduction_edge,_before_any_hop": {"r²SCAN": "+1", "HSE06": "+1", "DD-PBE0": "+1", "HISS": "+1", "HSE06, relaxed": "+1"}, "those_methods_agree_on_it": true, "notes": ["At charge +1, the film doesn't go back once the defect is undone, but in r²SCAN stays 0.18 eV over where it began.", "In the second form at −1, in r²SCAN, the highest filled level lies over the conduction edge or within 0.3 eV of it, so in a larger cell the band may take its electrons."], "note_on_the_runs": "A run of rough relaxations has up to four, with the time of all and the steps of the longest.", "run_times": ["rough r²SCAN relaxations of a search, in our DFT code, 30 runs (174 to 175 atoms): 61 to 509 s each on 8 vCPUs (AMD EPYC).", "relaxations with a learned potential, and not DFT, 2 runs (175 atoms): 7 to 8 s each on one shared H100.", "rough r²SCAN relaxations of a search, in our DFT code, 30 runs (174 to 175 atoms): 60 to 2,929 s each on 4 vCPUs (AMD EPYC, Intel Xeon).", "r²SCAN relaxation and single point, in our DFT code, 4 runs (174 to 175 atoms): 173 to 383 s each on 8 vCPUs (AMD EPYC, Intel Xeon).", "single points in HSE06, DD-PBE0, HISS, with the search for lower states, in our DFT code, 2 runs (175 atoms): 41 to 43 s each on one H100.", "HSE06 relaxation and single point, in our DFT code, 2 runs (175 atoms): 26 to 29 s each on one H100.", "r²SCAN force constants by finite differences, in our DFT code, 3 runs (175 atoms): 277 to 424 s each on 8 vCPUs (AMD EPYC).", "single points in HSE06, DD-PBE0, HISS, with the search for lower states, in our DFT code, 2 runs (174 to 175 atoms): 43 to 50 s each on one H200.", "HSE06 relaxation and single point, in our DFT code, 2 runs (174 to 175 atoms): 32 to 33 s each on one H200.", "the molecule H₂ in each method, in our DFT code (2 atoms): 136 s on one H200.", "rough r²SCAN relaxations of a search, in our DFT code (174 atoms): 11 s on one H200.", "r²SCAN relaxation and single point, in our DFT code (174 atoms): 15 s on one H200.", "single points in r²SCAN, HSE06, DD-PBE0, HISS, with the search for lower states, in our DFT code (174 atoms): 137 s on one H200.", "single points in HSE06, with the search for lower states, in our DFT code (174 atoms): 41 s on one H200."]}